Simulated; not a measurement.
{"formula": "Cs3PbPu2O9", "space_group": "Cm", "property": "magnetic ground state among collinear orders", "method": {"name": "r²SCAN", "program": "dft", "known_error": "On compounds of Ce, Yb and the actinides in our tests, it told rightly whether a magnet has a net moment or is an antiferromagnet in 29 of 41, and gave moments to 30 of 43 that have no magnetic order."}, "notes": ["The moments are spins alone, and a site's is that within a sphere whose radius is about 0.4 of its atom's shortest bond.", "A label such as Pu1 counts that element's sites, in the structure's order.", "The values with spin–orbit coupling rest on a further run, with no atom moved and the spins started along c. All the others leave it out. A small change in an actinide's spin doesn't show that the coupling matters little.", "A partly filled 5f shell has several states in r²SCAN, and a calculation can end in one that is up to 0.1 eV per atom above the lowest, with another gap and another ranking of the magnetic orders. An order of the 5f electrons can distort a crystal far more here than it really does: in our tests it strained a cubic one by 3.5%.", "The moments on plutonium are the spins alone, without the orbital moment, which opposes the spin and is usually as large or larger. The real moments on plutonium, and their order, may be quite different, or they may vanish.", "r²SCAN puts the filled 5f levels of plutonium too high and the empty ones too low, so the real gap may be much wider than r²SCAN's, as it was by 1.5 to 2 eV in our tests of three dioxides.", "With spin–orbit coupling a gap in r²SCAN is usually too narrow, so it needn't be nearer the real one than the gap without."], "caution": "Some of these results are doubtful; see the notes after them.", "structure": {"cell": {"a": 11.282, "b": 6.35, "c": 7.838, "beta": 90.68}, "sites": [["Cs", "2a", 0, 0, 0], ["Cs", "2a", 0.327, 0, 0.3075], ["Cs", "2a", 0.6558, 0, 0.6461], ["Pb", "2a", 0.6852, 0, 0.135], ["Pu", "2a", 0.3192, 0, 0.8088], ["Pu", "2a", 0.9811, 0, 0.5002], ["O", "2a", 0.1771, 0, 0.678], ["O", "2a", 0.4582, 0, 0.93], ["O", "2a", 0.8366, 0, 0.3286], ["O", "4b", 0.0548, 0.2065, 0.3688], ["O", "4b", 0.2537, 0.2387, 0.9638], ["O", "4b", 0.4095, 0.2783, 0.6397]], "relaxed_in": "r²SCAN", "starting_structure": "a calculated one from the Alexandria database"}, "values": {"magnetic_order": "ferrimagnetic", "kind_of_order_is_decided_in_this_method": false, "net_moment_μB_per_formula_unit": 1.0, "magnetisation_T": 0.042, "site_moments_μB": {"Pu1": 1.81, "Pu2": -1.07, "O6": 0.03, "O1": -0.08, "O4": 0.07, "O2": -0.12, "O3": 0.04}, "with_spin_orbit": {"sizes_of_spin_moments_μB": {"Pu": {"from": 0.98, "to": 1.64}}, "net_spin_moment_μB_per_formula_unit": 0.91}, "without_it_on_the_same_k_points": {"sizes_of_spin_moments_μB": {"Pu": {"from": 1.07, "to": 1.81}}, "net_spin_moment_μB_per_formula_unit": 1.0}, "list_of_orders": [{"order": "the ground state's order (spins opposed in all of the Pu1–Pu2 pairs at 4.40 Å, all at 4.49 Å and all at 6.52 Å)", "energy_meV_per_magnetic_atom": -9.3}, {"order": "spins opposed in none of the Pu1–Pu2 pairs at 4.40 Å, all at 4.49 Å and none at 6.52 Å", "energy_meV_per_magnetic_atom": -5.9}, {"order": "spins opposed in all of the Pu1–Pu2 pairs at 4.40 Å, none at 4.49 Å and none at 6.52 Å", "energy_meV_per_magnetic_atom": -5.7}, {"order": "spins opposed in none of the Pu1–Pu2 pairs at 4.40 Å, all at 4.49 Å and all at 6.52 Å", "energy_meV_per_magnetic_atom": -4.1}, {"order": "parallel spins", "energy_meV_per_magnetic_atom": 0}]}, "ground_state": {"method": "r²SCAN", "program": "dft", "energy_above_hull_meV_per_atom": 47}, "notes_on_the_results": {"notes": ["By their coarse meshes of k-points, the list's energies can be several meV off.", "The crystal's relaxation began in space group P-3m1 with 15 atoms in the primitive cell, and didn't keep that symmetry.", "The magnetic order is undecided, since the states that were compared may fill their orbitals differently. The values are for the one that ends lowest. Spins are opposed in all of the Pu1–Pu2 pairs at 4.40 Å and in all at 4.49 Å.", "This is the lowest state found from 19 collinear starts. The list's distances and energies, per Pu, are from rougher runs with fewer k-points, on one structure close to the final one. With the two compared states relaxed and with the full k-points, this state lies 348 meV per Pu below parallel spins. The list leaves out further states, from −1.0 up.", "The starting structure's symmetry leaves electrons in a partly filled degenerate level, so strains that split it were tried too, and led to this state. Parallel spins weren't found with it split alike, so the difference between the two isn't a coupling of spins alone.", "Spin–orbit coupling, which the search of orders leaves out, splits an f shell's levels by itself, so the real crystal may gain nothing by distorting.", "Parallel spins lie far closer to this order in the list, so they have a lower state than the one that was relaxed. The final difference is then too large for a coupling of the spins."]}}